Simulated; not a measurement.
{"formula": "La6As5F", "space_group": "C2/m", "property": "electric field gradients and quadrupole couplings", "method": {"name": "r²SCAN+rVV10", "program": "dft", "known_error": "In our tests on 74 crystals, 83 quadrupole couplings of various elements lay typically 10% from the measured ones, and within 25% four times in five, though small ones can be far off."}, "notes": ["The gradients are for atoms at rest. Vzz is the tensor's principal value of largest size. A coupling is the size of eQVzz/h, for the isotope's tabulated quadrupole moment Q (Stone, IAEA, INDC(NDS)-0833, 2021). A site's number counts its element's sites in the structure's order."], "caution": "Some of these results are doubtful; see the notes after them.", "values": {"sites": {"La1": {"Vzz_1e21_V_per_m2": 15.6, "asymmetry": 0.01, "isotope": "139La", "quadrupole_coupling_size_MHz": 77.9, "highest_NQR_line_MHz": 16.7}, "La2": {"Vzz_1e21_V_per_m2": 15.6, "asymmetry": 0.01, "isotope": "139La", "quadrupole_coupling_size_MHz": 77.9, "highest_NQR_line_MHz": 16.7}, "As1": {"Vzz_1e21_V_per_m2": 1.88, "asymmetry": 0.04, "Vzz_axis": "at 88° to its shortest bond (to La)", "isotope": "75As", "quadrupole_coupling_size_MHz": 14.1, "highest_NQR_line_MHz": 7.07}, "As2": {"Vzz_1e21_V_per_m2": 1.23, "asymmetry": 0.66, "Vzz_axis": "along c", "isotope": "75As", "quadrupole_coupling_size_MHz": 9.28, "highest_NQR_line_MHz": 4.97}, "As3": {"Vzz_1e21_V_per_m2": -1.43, "asymmetry": 0.12, "Vzz_axis": "at 53° to its shortest bond (to La)", "isotope": "75As", "quadrupole_coupling_size_MHz": 10.8, "highest_NQR_line_MHz": 5.39}, "F": {"Vzz_1e21_V_per_m2": -0.04}}}, "structure": {"cell": {"a": 7.43, "b": 12.86, "c": 7.43, "beta": 109.55}, "sites": [["La", "4i", 0.2494, 0, 0.7524], ["La", "8j", 0.2503, 0.1666, 0.2507], ["As", "2a", 0, 0, 0], ["As", "4g", 0, 0.3315, 0], ["As", "4h", 0, 0.1665, 0.5], ["F", "2d", 0, 0.5, 0.5]], "relaxed_in": "r²SCAN+rVV10", "starting_structure": "a calculated one from the Alexandria database"}, "ground_state": {"method": "r²SCAN+rVV10", "program": "dft", "energy_above_hull_meV_per_atom": 41, "magnetic_order": "none"}, "notes_on_the_results": {"notes": ["By Löwdin's projections, As1's p orbital along the axis of Vzz holds 1.31 electrons, and the two across it 1.31 each on average; As2's p orbital along the axis of Vzz holds 1.31 electrons, and the two across it 1.31 each on average; As3's p orbital along the axis of Vzz holds 1.31 electrons, and the two across it 1.31 each on average. These counts move charge from anions to cations, so they compare only between sites with like neighbours, and to about 0.03 electron. In our tests an imbalance of under 0.2 electron followed the gradient poorly.", "At La1, La2 and F, a coarser mesh of k-points may change the gradient by up to a quarter, or by 0.04 × 10²¹ V/m² where it is small.", "At F the asymmetry comes out as 0.78. Only Vzz is given as a value, and it shows only that the gradient is near zero, since in a metal so small a one may be mostly the k-mesh's noise."]}, "run_times": {"this_property": ["r²SCAN+rVV10 single point with electric field gradients, 2 runs (12 atoms): 21 s (256 k-points) and 32 s (576 k-points) on 16 vCPUs (AMD EPYC).", "r²SCAN+rVV10 single point (12 atoms, 256 k-points): 31 s on 16 vCPUs (AMD EPYC).", "Together these used 22 vCPU-minutes."]}}